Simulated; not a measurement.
{"formula": "Y2CoNiGa4", "space_group": "Amm2", "property": "magnetic moments under pressure", "method": {"name": "r²SCAN, from cells of slightly less and more volume with the shape and atoms relaxed, at 0 K", "program": "dft", "known_error": "In our tests of r²SCAN on three strongly magnetic metals, the net moment's fall with pressure was within 12% of the measured one in two of them, but three times too small in YFe₂, and in 29 crystals whose d ln m/d ln V was 1 or more, another meta-GGA found no magnetic order in half, and typically differed by a factor of two in the rest."}, "notes": ["The remaining notes are on the crystal's structure and ground state.", "r²SCAN puts the magnetic metals Cr, Fe and Co too low in energy beside many of their compounds, so one that has been made can seem unstable, most of all where that element is among its competing phases."], "caution": "The crystal's structure or ground state is in some doubt; see the notes after the results.", "values": {"log_moment_slope_with_log_volume": 14.3, "hydrostatic_bulk_modulus_GPa": 93.7}, "structure": {"cell": {"a": 6.664, "b": 4.031, "c": 10.233}, "sites": [["Y", "2a", 0, 0, 0], ["Y", "2b", 0.5, 0, 0.1339], ["Co", "2a", 0, 0, 0.2811], ["Ni", "2b", 0.5, 0, 0.8532], ["Ga", "4c", 0.1944, 0, 0.7183], ["Ga", "4c", 0.3054, 0, 0.4148]], "relaxed_in": "r²SCAN", "starting_structure": "a calculated one from the Open Quantum Materials Database"}, "ground_state": {"method": "r²SCAN", "program": "dft", "energy_above_hull_meV_per_atom": 43, "magnetic_order": "antiferromagnetic"}, "notes_on_the_results": {"notes": ["With 2% less and more volume (steps of 0.02 in ln V), and the shape and atoms relaxed, in the same magnetic order, the pressure changes by +1.96 and −1.79 GPa, which is a bulk modulus of 93.7 GPa. Each 1% of volume changes a by 0.31%, b by 0.16% and c by 0.54%.", "The integral of the spin density's size, which is 0.12 μB per atom, changes by −33.15% when squeezed and by +23.97% when stretched, so d ln m/d ln V is 14.28.", "The remaining notes are on the crystal's structure and ground state.", "Only some starts reach its moments, and DFT often gives such a metal moments that the real one lacks, so this one's may not be real."]}, "run_times": {"this_property": ["r²SCAN relaxation in a fixed cell, 11 runs (16 atoms, 320 k-points, spin-polarised): from 2.2 min (2 steps) to 5.2 min (4 steps) on 16 vCPUs (AMD EPYC), summing to 43 min."]}}